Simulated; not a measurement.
{"formula": "Ag2In2Te3Se", "space_group": "C2", "property": "Raman spectrum", "method": {"name": "harmonic modes at Γ, from force constants by displacements in r²SCAN+rVV10, and Born charges and Raman tensors by perturbation theory in r²SCAN, with Placzek's formula for a powder's areas at 532 nm and 300 K, off resonance", "program": "The DFT code, with our own scripts for the modes, their symmetries and their areas", "known_error": "In our tests on 40 insulators, half of 110 measured Raman lines were met within 1.4%, and nine in ten within 7%."}, "notes": ["Strongest means of largest area. Widths aren't calculated, and a narrow line may stand taller.", "Only a few kinds of bond are examined in naming a mode's motion, so it may also stretch others.", "Stability away from Γ wasn't calculated.", "The values leave out spin–orbit coupling.", "The remaining notes are on the crystal's structure and ground state.", "r²SCAN+rVV10 puts Cu's and Ag's filled d levels too high, so such a compound's gap is typically 0.6 to 1.1 eV too narrow, and can close.", "With spin–orbit coupling a gap in r²SCAN+rVV10 is usually too narrow, so it needn't be nearer the real one than the gap without."], "caution": "Some of these results are doubtful; see the notes after them.", "structure": {"cell": {"a": 13.973, "b": 6.412, "c": 6.362, "beta": 116.46}, "sites": [["Ag", "4c", 0.1181, 0, 0.8545], ["In", "4c", 0.1224, 0.4795, 0.381], ["Te", "2a", 0, 0.7389, 0], ["Te", "4c", 0.2502, 0.7359, 0.7578], ["Se", "2b", 0, 0.2462, 0.5]], "relaxed_in": "r²SCAN+rVV10", "starting_structure": "a calculated one from the Open Quantum Materials Database"}, "values": {"lines_allowed_by_symmetry": 21, "strongest_line_cm-1": null, "strongest_line_percent_of_area": null, "strongest_line_efficiency_1e-9_per_cm_per_sr": null, "total_efficiency_1e-9_per_cm_per_sr": null, "lines": [{"frequency_cm-1": 24, "symmetry": "A", "area_percent_of_strongest": null, "kinetic_energy_and_motion": "Ag 55%, Te 31%"}, {"frequency_cm-1": 25, "symmetry": "B", "area_percent_of_strongest": null, "kinetic_energy_and_motion": "Ag 55%, Te 28%"}, {"frequency_cm-1": 43, "symmetry": "B", "area_percent_of_strongest": null, "kinetic_energy_and_motion": "Ag 40%, In 30%, Te 25%"}, {"frequency_cm-1": 50, "symmetry": "A", "area_percent_of_strongest": null, "kinetic_energy_and_motion": "Ag 45%, Te 29%, In 24%"}, {"frequency_cm-1": 53, "symmetry": "A", "area_percent_of_strongest": null, "kinetic_energy_and_motion": "In 37%, Te 34%, Ag 25%"}, {"frequency_cm-1": 53, "symmetry": "B", "area_percent_of_strongest": null, "kinetic_energy_and_motion": "In 49%, Te 24%, Ag 15%"}, {"frequency_cm-1": 103, "symmetry": "B", "area_percent_of_strongest": null, "kinetic_energy_and_motion": "Ag 69%, In 16%"}, {"frequency_cm-1": 106, "symmetry": "A", "area_percent_of_strongest": null, "kinetic_energy_and_motion": "Ag 63%, In 21%"}, {"frequency_cm-1": 120, "symmetry": "A", "area_percent_of_strongest": null, "kinetic_energy_and_motion": "Ag 46%, In 28%, Te 25%"}, {"frequency_cm-1": 125, "symmetry": "B", "area_percent_of_strongest": null, "kinetic_energy_and_motion": "Te 82%"}, {"frequency_cm-1": 129, "symmetry": "B", "area_percent_of_strongest": null, "kinetic_energy_and_motion": "Te 59%, Ag 36%"}, {"frequency_cm-1": 133, "symmetry": "A", "area_percent_of_strongest": null, "kinetic_energy_and_motion": "Te 61%, Ag 16%"}, {"frequency_cm-1": 134, "symmetry": "A", "area_percent_of_strongest": null, "kinetic_energy_and_motion": "Te 63%, Ag 24%"}, {"frequency_cm-1": 143, "symmetry": "B", "area_percent_of_strongest": null, "kinetic_energy_and_motion": "Te 80%"}, {"frequency_cm-1": 152, "symmetry": "B", "area_percent_of_strongest": null, "kinetic_energy_and_motion": "Se 60%, Ag 22%; stretches Ag–Se"}, {"frequency_cm-1": 167, "symmetry": "A", "area_percent_of_strongest": null, "kinetic_energy_and_motion": "In 55%, Te 43%"}, {"frequency_cm-1": 168, "symmetry": "B", "area_percent_of_strongest": null, "kinetic_energy_and_motion": "Te 49%, In 38%"}, {"frequency_cm-1": 170, "symmetry": "B", "area_percent_of_strongest": null, "kinetic_energy_and_motion": "In 56%, Te 43%"}, {"frequency_cm-1": 171, "symmetry": "A", "area_percent_of_strongest": null, "kinetic_energy_and_motion": "Te 53%, In 47%"}, {"frequency_cm-1": 190, "symmetry": "A", "area_percent_of_strongest": null, "kinetic_energy_and_motion": "Se 53%, In 40%; stretches In–Se"}, {"frequency_cm-1": 196, "symmetry": "B", "area_percent_of_strongest": null, "kinetic_energy_and_motion": "Se 67%, In 30%; stretches In–Se"}], "optical_modes_by_where_symmetry_allows_them": {"Raman and infrared": "10A + 11B"}, "mean_electronic_permittivity": 9.49}, "ground_state": {"method": "r²SCAN+rVV10", "program": "dft", "energy_above_hull_meV_per_atom": 6, "magnetic_order": "none"}, "notes_on_the_results": {"notes": ["In r²SCAN+rVV10 the least direct gap is only 0.49 eV, under our limit of 0.7 eV, below which a response of third order depends strongly on the gap, and may not be converged. So the lines' areas are unsettled, and nothing that rests on them counts as a value.", "Its lines under 50 cm⁻¹ aren't counted among the strongest, in the shares or in the efficiencies. They lie close to the laser's own line, and their areas go nearly as the inverse square of an unsure frequency. As calculated, and in percent of the strongest line above 50 cm⁻¹, those areas are under 1 at 24, 8 at 25 and 5 at 43 cm⁻¹.", "By the unsettled areas, the line of largest area above 50 cm⁻¹, at 133 cm⁻¹ and of symmetry A, has an efficiency of 19750 × 10⁻⁹ per cm and steradian, and 51% of the area of all the transverse lines above 50 cm⁻¹. Together, they have 38417 × 10⁻⁹ per cm and steradian.", "A spectrum might not resolve the strongest and the line at 134.1 cm⁻¹. As one line, they would have an efficiency of 28082 × 10⁻⁹ per cm and steradian, but only vibrations that symmetry makes equal count as one line here.", "In the vibration at 133 cm⁻¹, with the largest move of an atom taken as 0.1 Å, the first-order changes of length include +0.07 Å for Ag–Se (2.64 Å long), −0.08 to +0.14 Å for Ag–Te (2.77 to 2.78 Å long) and −0.07 to −0.05 Å for In–Te (2.79 to 2.81 Å long).", "With a least direct gap of only 0.49 eV in r²SCAN+rVV10, the Raman strengths are rough, and in our test a gap of 1.2 eV gave ZnO the wrong strongest line. They grow fast as a gap narrows, so any error in the gap shows in them, and a laser of 2.33 eV that is near the real gap, or above it, gives other strengths, by resonance.", "Polar modes are given at their transverse frequencies, with only the Raman area that is scattered within about 15 cm⁻¹ of those. Their longitudinal and oblique waves scatter at other frequencies, up to 209 cm⁻¹, and are left out of the lines, the total and the shares."]}, "run_times": {"this_property": ["r²SCAN+rVV10 finite-difference Γ-point phonons with their ground state (8 atoms, 147 k-points): 3.4 min on 16 vCPUs (AMD EPYC).", "r²SCAN DFPT permittivity and Born charges with their ground state (8 atoms, 147 k-points, further k-points of its own for the field's response): 3.6 min on 16 vCPUs (AMD EPYC).", "r²SCAN DFPT Raman tensors and χ⁽²⁾ with their ground state (8 atoms, 4×4×4 k-mesh, 7×7×7 k-mesh for the density and further k-points of its own for the field's response): 35 min on 16 vCPUs (AMD EPYC).", "Together these used 11 vCPU-hours."]}}